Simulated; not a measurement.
{"formula": "C17H12N2O", "space_group": "P-1", "property": "electric field gradients and quadrupole couplings", "method": {"name": "r²SCAN+rVV10", "program": "dft", "known_error": "In our tests on 74 crystals, 83 quadrupole couplings of various elements lay typically 10% from the measured ones, and within 25% four times in five, though small ones can be far off."}, "notes": ["The gradients are for atoms at rest. Vzz is the tensor's principal value of largest size. A coupling is the size of eQVzz/h, for the isotope's tabulated quadrupole moment Q (Stone, IAEA, INDC(NDS)-0833, 2021). A site's number counts its element's sites in the structure's order.", "Our tests had no ²H, and no ¹⁴N in a molecule. Where water or a CH₃, NH₃ or NH₄ group turns, a measured coupling is an average, and can be far smaller."], "caution": "The crystal's structure or ground state is in some doubt; see the notes after the results.", "values": {"sites": {"C1": {"Vzz_1e21_V_per_m2": 2.47, "asymmetry": 0.35}, "C2": {"Vzz_1e21_V_per_m2": 2.51, "asymmetry": 0.58}, "C3": {"Vzz_1e21_V_per_m2": 4.61, "asymmetry": 0.11}, "C4": {"Vzz_1e21_V_per_m2": 2.99, "asymmetry": 0.08}, "C5": {"Vzz_1e21_V_per_m2": 2.97, "asymmetry": 0.09}, "C6": {"Vzz_1e21_V_per_m2": -3.59, "asymmetry": 0.15}, "C7": {"Vzz_1e21_V_per_m2": 1.94, "asymmetry": 0.35}, "C8": {"Vzz_1e21_V_per_m2": 2.88, "asymmetry": 0.2}, "C9": {"Vzz_1e21_V_per_m2": 4.4, "asymmetry": 0.27}, "C10": {"Vzz_1e21_V_per_m2": 3.06, "asymmetry": 0.14}, "C11": {"Vzz_1e21_V_per_m2": 1.41, "asymmetry": 0.71}, "C12": {"Vzz_1e21_V_per_m2": -3.36, "asymmetry": 0.01}, "C13": {"Vzz_1e21_V_per_m2": 3.91, "asymmetry": 0.06}, "C14": {"Vzz_1e21_V_per_m2": 1.73, "asymmetry": 0.32}, "C15": {"Vzz_1e21_V_per_m2": 3.4, "asymmetry": 0.25}, "C16": {"Vzz_1e21_V_per_m2": 2.69, "asymmetry": 0.05}, "C17": {"Vzz_1e21_V_per_m2": -3.33, "asymmetry": 0.06}, "H1": {"Vzz_1e21_V_per_m2": 2.59, "asymmetry": 0.07, "isotope": "2H", "quadrupole_coupling_size_MHz": 0.179, "highest_NQR_line_MHz": 0.137}, "H2": {"Vzz_1e21_V_per_m2": 2.87, "asymmetry": 0.06, "isotope": "2H", "quadrupole_coupling_size_MHz": 0.198, "highest_NQR_line_MHz": 0.152}, "H3": {"Vzz_1e21_V_per_m2": 2.84, "asymmetry": 0.06, "isotope": "2H", "quadrupole_coupling_size_MHz": 0.197, "highest_NQR_line_MHz": 0.15}, "H4": {"Vzz_1e21_V_per_m2": 2.59, "asymmetry": 0.09, "isotope": "2H", "quadrupole_coupling_size_MHz": 0.179, "highest_NQR_line_MHz": 0.138}, "H5": {"Vzz_1e21_V_per_m2": 2.71, "asymmetry": 0.06, "isotope": "2H", "quadrupole_coupling_size_MHz": 0.187, "highest_NQR_line_MHz": 0.143}, "H6": {"Vzz_1e21_V_per_m2": 2.83, "asymmetry": 0.06, "isotope": "2H", "quadrupole_coupling_size_MHz": 0.196, "highest_NQR_line_MHz": 0.15}, "H7": {"Vzz_1e21_V_per_m2": 2.9, "asymmetry": 0.09, "isotope": "2H", "quadrupole_coupling_size_MHz": 0.201, "highest_NQR_line_MHz": 0.155}, "H8": {"Vzz_1e21_V_per_m2": 2.91, "asymmetry": 0.06, "isotope": "2H", "quadrupole_coupling_size_MHz": 0.201, "highest_NQR_line_MHz": 0.154}, "H9": {"Vzz_1e21_V_per_m2": 2.78, "asymmetry": 0.05, "isotope": "2H", "quadrupole_coupling_size_MHz": 0.192, "highest_NQR_line_MHz": 0.146}, "H10": {"Vzz_1e21_V_per_m2": 2.88, "asymmetry": 0.07, "isotope": "2H", "quadrupole_coupling_size_MHz": 0.199, "highest_NQR_line_MHz": 0.153}, "H11": {"Vzz_1e21_V_per_m2": 2.83, "asymmetry": 0.06, "isotope": "2H", "quadrupole_coupling_size_MHz": 0.195, "highest_NQR_line_MHz": 0.149}, "H12": {"Vzz_1e21_V_per_m2": 2.89, "asymmetry": 0.06, "isotope": "2H", "quadrupole_coupling_size_MHz": 0.2, "highest_NQR_line_MHz": 0.153}, "O": {"Vzz_1e21_V_per_m2": 17.0, "asymmetry": 0.57, "isotope": "17O", "quadrupole_coupling_size_MHz": 10.5, "highest_NQR_line_MHz": 3.0}, "N1": {"Vzz_1e21_V_per_m2": -7.68, "asymmetry": 0.31, "Vzz_axis": "towards a neighbouring C", "isotope": "14N", "quadrupole_coupling_size_MHz": 3.8, "highest_NQR_line_MHz": 3.14}, "N2": {"Vzz_1e21_V_per_m2": -7.98, "asymmetry": 0.2, "Vzz_axis": "towards a neighbouring C", "isotope": "14N", "quadrupole_coupling_size_MHz": 3.94, "highest_NQR_line_MHz": 3.16}}}, "structure": {"cell": {"a": 6.863, "b": 9.302, "c": 10.83, "alpha": 98.78, "beta": 106.42, "gamma": 103}, "sites": [["C", "2i", 0.0331, 0.1174, 0.257], ["C", "2i", 0.0418, 0.9689, 0.2547], ["C", "2i", 0.0589, 0.1473, 0.8735], ["C", "2i", 0.1404, 0.2309, 0.3717], ["C", "2i", 0.1554, 0.9343, 0.3693], ["C", "2i", 0.2034, 0.4155, 0.9478], ["C", "2i", 0.2222, 0.4092, 0.0783], ["C", "2i", 0.253, 0.1957, 0.4861], ["C", "2i", 0.2452, 0.5574, 0.781], ["C", "2i", 0.2588, 0.0471, 0.4848], ["C", "2i", 0.2685, 0.5581, 0.916], ["C", "2i", 0.2675, 0.6414, 0.5854], ["C", "2i", 0.3007, 0.5419, 0.1767], ["C", "2i", 0.3195, 0.6718, 0.725], ["C", "2i", 0.347, 0.6899, 0.0189], ["C", "2i", 0.3622, 0.6827, 0.1474], ["C", "2i", 0.4464, 0.8208, 0.7939], ["H", "2i", 0.0578, 0.8491, 0.0754], ["H", "2i", 0.0585, 0.8564, 0.8319], ["H", "2i", 0.1346, 0.3465, 0.3729], ["H", "2i", 0.194, 0.1205, 0.9379], ["H", "2i", 0.1554, 0.4504, 0.7108], ["H", "2i", 0.1616, 0.8189, 0.3688], ["H", "2i", 0.1781, 0.3016, 0.104], ["H", "2i", 0.3347, 0.2839, 0.5759], ["H", "2i", 0.3115, 0.5359, 0.2775], ["H", "2i", 0.3442, 0.0181, 0.5739], ["H", "2i", 0.3926, 0.8002, 0.9978], ["H", "2i", 0.4195, 0.7863, 0.2241], ["O", "2i", 0.1284, 0.293, 0.8469], ["N", "2i", 0.2219, 0.6144, 0.4713], ["N", "2i", 0.4498, 0.0571, 0.1511]], "relaxed_in": "r²SCAN+rVV10", "starting_structure": "a measured one from the Crystallography Open Database"}, "ground_state": {"method": "r²SCAN+rVV10", "program": "dft", "energy_above_hull_meV_per_atom": 273, "magnetic_order": "none"}, "notes_on_the_results": {"notes": ["By Löwdin's projections, N1's p orbital along the axis of Vzz holds 1.48 electrons, and the two across it 1.12 each on average; N2's p orbital along the axis of Vzz holds 1.49 electrons, and the two across it 1.11 each on average. These counts move charge from anions to cations, so they compare only between sites with like neighbours, and to about 0.03 electron. In our tests such counts followed large changes of a gradient, but not always those of about 10%.", "The remaining notes are on the crystal's structure and ground state.", "Its volume ends 8% smaller than in the measured structure from which it began. The calculation leaves out thermal and zero-point expansion.", "In our tests on crystals of molecules, so narrow a gap in r²SCAN+rVV10 was typically 25 to 40% narrower than HSE06's, which may itself be too narrow."]}, "run_times": {"this_property": ["r²SCAN+rVV10 single point with electric field gradients (64 atoms, 72 k-points): 29 s on 16 vCPUs (AMD EPYC).", "r²SCAN+rVV10 single point (64 atoms, 72 k-points): 46 s on 16 vCPUs (AMD EPYC).", "Together these used 20 vCPU-minutes."]}}